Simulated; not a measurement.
{"formula": "ErBi2O4I", "space_group": "P4/mmm", "property": "Seebeck coefficient against doping and temperature", "of": {"carriers": "electrons"}, "method": {"name": "Boltzmann equation at a constant relaxation time, on HSE06's bands without spin–orbit coupling, as our own script fitted them to its levels and r²SCAN's", "program": "Our DFT code and BoltzTraP2 26.3.1", "known_error": "In our only tests with gaps over 1 eV in r²SCAN, on three oxides and TiCoSb, whose gaps reach 2.2 eV, it fell short of all 14 measured coefficients, typically by a third. Those tests were with spin–orbit coupling."}, "notes": ["BoltzTraP2 interpolated the bands from 247 k-points that symmetry leaves distinct, and misses further points near the edges by about 1 meV.", "Each mass is that of one parabolic band with as many electrons and the same conductivity or Seebeck coefficient.", "The values without an axis are for grains of all orientations side by side.", "While one sign of carrier conducts, the coefficient depends on how the relaxation time changes with energy, and not on its length. The second set of values has scattering in proportion to the density of states, which in doped crystals missed measurements by more, nearly always falling short, and sometimes had the wrong sign.", "The highest power factor is sought among the dopings of 10¹⁷ to 10²¹ per cm³ that give the coefficient the carriers' own sign, and leave the Fermi level within 0.5 eV of the gap.", "Doping only moves the Fermi level in the static crystal's bands, which is crude at 10²¹ per cm³. Phonon drag and polarons are left out, and whether the crystal can be so doped or so heated isn't calculated.", "The remaining notes are on the crystal's structure and ground state.", "Er is calculated as trivalent, with its 4f electrons held in the core, so their moment and levels are left out. Its PAW file is pslibrary's, regenerated with an added f projector that was set by agreement with VASP.", "The gap in r²SCAN is typically 20 to 30% too narrow, by our tests.", "With spin–orbit coupling a gap in r²SCAN is usually too narrow, so it needn't be nearer the real one than the gap without.", "The ground state's values with spin–orbit coupling are our DFT code's without it, plus the changes that VASP finds in r²SCAN, since our DFT code can't add it with our PAW files that hold 4f electrons in the core."], "caution": "Some of these results are doubtful; see the notes after them.", "structure": {"cell": {"a": 3.889, "c": 9.667}, "sites": [["Er", "1a", 0, 0, 0], ["Bi", "2h", 0.5, 0.5, 0.2532], ["O", "4i", 0, 0.5, 0.1394], ["I", "1b", 0, 0, 0.5]], "relaxed_in": "r²SCAN", "starting_structure": "a measured one from the Crystallography Open Database"}, "values": {"net_doping_per_cm3": [1e+18, 1e+19, 1e+20, 1e+21], "seebeck_coefficient_microvolt_per_K": {"300 K": [-314, -136, -36, null], "600 K": [-404, -214, -72, null], "900 K": [-459, -266, -104, null]}, "seebeck_coefficient_with_scattering_by_density_of_states_microvolt_per_K": {"300 K": [-264, -98, -17, null], "600 K": [-352, -166, -37, null], "900 K": [-404, -212, -59, null]}, "seebeck_coefficient_by_axis_microvolt_per_K": {"a": {"300 K": [-314, -136, -37, null], "600 K": [-405, -215, -74, null], "900 K": [-460, -267, -107, null]}, "c": {"300 K": [-313, -136, -33, null], "600 K": [-402, -212, -63, null], "900 K": [-452, -258, -88, null]}}, "conductivity_over_relaxation_time_1e18_per_ohm_m_s": {"300 K": [0.12, 1.2, 10, null], "600 K": [0.12, 1.1, 10, null], "900 K": [0.11, 1.1, 9.8, null]}, "conductivity_over_relaxation_time_by_axis_1e18_per_ohm_m_s": {"a": {"300 K": [0.15, 1.5, 13, null], "600 K": [0.14, 1.4, 13, null], "900 K": [0.14, 1.4, 12, null]}, "c": {"300 K": [0.061, 0.59, 5.0, null], "600 K": [0.058, 0.57, 4.8, null], "900 K": [0.054, 0.53, 4.5, null]}}, "fermi_level_above_the_conduction_band_bottom_eV": {"300 K": [-0.03, 0.06, 0.29, null], "600 K": [-0.11, 0.02, 0.28, null], "900 K": [-0.22, -0.03, 0.26, null]}, "conductivity_mass_in_electron_masses": {"300 K": [0.23, 0.24, 0.28, null], "600 K": [0.24, 0.25, 0.28, null], "900 K": [0.26, 0.26, 0.29, null]}, "seebeck_mass_in_electron_masses": {"300 K": [0.24, 0.25, 0.26, null], "600 K": [0.25, 0.25, 0.27, null], "900 K": [0.26, 0.26, 0.27, null]}, "highest_power_factor_over_relaxation_time_1e10_W_per_m_K2_s": {"300 K": 2.2, "600 K": 6.1, "900 K": 11}, "doping_at_that_power_factor_per_cm3": {"300 K": 1e+19, "600 K": 3e+19, "900 K": 6e+19}, "seebeck_coefficient_at_that_power_factor_microvolt_per_K": {"300 K": -131, "600 K": -132, "900 K": -135}}, "ground_state": {"method": "r²SCAN", "program": "our DFT code", "energy_above_hull_meV_per_atom": 0, "magnetic_order_without_4f_moments": "none"}, "notes_on_the_results": {"notes": ["The bands are r²SCAN's, corrected by a fit to HSE06's own levels at 58 k-points. Near the edges the fit misses a point that is left out of it by about 2 meV, on average.", "The bands have a gap of 2.20 eV, against a gap of 1.79 eV in r²SCAN. The 4f electrons of Er are held in the core. That leaves out their moments, which would scatter the carriers, and their levels, which may lie in the gap and trap them.", "Within 0.3 eV of their bottom, the conduction bands have minima at Γ (one valley).", "These bands leave out spin–orbit coupling, which our DFT code can't give with the PAW files that we made to hold 4f in the core. It would change the coefficient wherever it splits or moves a band's edge. In VASP's r²SCAN, the bands have a gap of 1.42 eV with it, and a gap of 1.78 eV without.", "A null Seebeck coefficient at one doping is where the Fermi level would lie over 0.5 eV beyond the gap, which wasn't calculated.", "The remaining notes are on the crystal's structure and ground state.", "The ground state's band edges weren't searched for again with spin–orbit coupling, so its gap with that may be too wide."]}, "run_times": {"this_property": ["Our DFT code, r²SCAN single point with band energies, 7 runs (8 atoms, 72 k-points): from 4 s (bands at 3 k-points) to 14 s (bands at 134 k-points) on 4 vCPUs (Intel Xeon), summing to 49 s.", "Gaussian-process model of a hybrid's correction to the bands, 3 runs: 1 s each on 4 vCPUs (AMD EPYC), summing to 3 s.", "Our DFT code, HSE06 single point with band energies, 2 runs (8 atoms, 36 k-points, light settings): 50 s (bands at 20 k-points) and 99 s (bands at 28 k-points) on 16 vCPUs.", "BoltzTraP2, band interpolation and Boltzmann transport (8 atoms, 4 bands, 247 irreducible k-points): 11 s on 4 vCPUs (AMD EPYC).", "BoltzTraP2, band interpolation and search for valleys (8 atoms, 4 bands, 247 irreducible k-points): 9 s on 4 vCPUs (AMD EPYC).", "Together these used 45 vCPU-minutes."]}}